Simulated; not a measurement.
{"film": "amorphous In–Ga–Zn oxide (In:Ga:Zn = 1:3:6)", "defect": "one H in an oxygen vacancy", "series": "Single H atoms in oxygen vacancies in amorphous In–Ga–Zn oxide (In:Ga:Zn = 1:3:6), from site to site", "method": "Plane-wave PAW DFT in our DFT code, at the one k-point (¼, ¼, ¼) and at the film's own fixed lattice. r²SCAN found the structures, with the middle of a smooth cutoff at 330 eV in the searches and then at 540 eV. HSE06, DD-PBE0 and HISS are single points at those structures, at 510 eV. DD-PBE0 has 1/ε∞ = 0.288 of exact exchange, by the film's calculated ε∞, and HISS is a double range-separated hybrid. An even number of electrons was relaxed without spin, and then tested for a lower magnetic state in r²SCAN, but in the hybrids only at saddles with a narrow gap. \"HSE06, relaxed\" is no single point, but has each structure converged again in HSE06. At each charge DFT relaxed starting structures about the site, and for a full shell that stayed there a learned potential proposed more. The lowest form at the site was taken, which needn't be the lowest in the cell. Where hops were searched, it then settled, step by step, into any lower minimum that it reaches with its electrons kept, either over less than 0.2 eV or, if that minimum is no hop away, by a way no higher than its lowest hop. Values are for the settled form unless they say otherwise. Only forms with the H on metal were searched, and a hydroxyl beside trapped electrons may lie lower. Further electrons count as the defect's if a metal within 4.2 Å of the H has a good share of them, so their trap may be a new bond beside it. Some starts at −1 moved metals or an O by 1 to 3 Å to make room for one, and how fast such a form arises is unknown. The learned potential followed up only the first round of those starts, and only where that gave a new or lower form. A formation energy has the Fermi level at the conduction edge, counts O from ½O₂ and H from ½H₂ at rest, and has Kumagai and Oba's correction for a charge's images. A level (q/q′) is the Fermi level at which those charges tie. Levels are counted from the same method's conduction edge in the perfect cell, with its atoms at rest, so a negative one is in the gap and a positive one in the band. That edge is at Γ, from a 2×2×2 mesh. Electrons that spread over more than a quarter of the atoms are the band's, and give no value. Atoms' shares and charges, lengths and harmonic wavenumbers are r²SCAN's. A free energy adds the ideal gas and three modes for each atom that comes or goes, and no other change in the film's vibrations or edges. To see whether the glass itself had relaxed, each full shell's form was undone, with any missing O put back in the best of up to 25 holes. A form one hop away wasn't, and may include such a gain. It's the end of one of the lowest few hops, and others may end lower. In, Ga and Zn count as bonded to O within 2.65, 2.35 and 2.5 Å, and to H within 2.45, 2.2 and 2.25. A bond to O is broken or made if it passes that by 0.15 Å on both sides. Coordinates are in Å from the O, the vacant site, the H or the middle of two H.", "film's_making": "The film is modelled by 8 cubic, periodic and stoichiometric cells of 154 atoms, with no surface and no hydrogen of their own. A learned potential cooled each from a melt, at 10 K/ps from 1,900 to 700 K, at no pressure. r²SCAN relaxed the cells to zero pressure, though a cube keeps a shear stress of about 1 GPa, and aged them: it put a vacancy (neutral, and +2) or a proton at each O, or a hydride beside each metal atom, relaxed, undid that and relaxed again, and kept any form that was over 0.04 eV lower with no O–O or metal–metal bond. A wider search can still find lower ones. A sputtered or ALD film isn't made so, and its structure may differ.", "known_errors": "At 34 sites r²SCAN's search was repeated with twice the effort and another seed. Of their 60 forms, 49 kept their energy within 0.05 eV. Seven came out lower, by up to 0.4 eV (about 30% of r²SCAN's gap), and four higher, by up to 0.75. Forms in five compositions were relaxed again in cells eight times as large, in r²SCAN at the lower cutoff and with no new search. Some bare vacancies then gave their electrons to the band, and fell by 0.4 to 1.5 eV (30% of r²SCAN's gap or more), so the small cell can hold forms that a film wouldn't. They were all three neutral ones whose filled level lay within 0.3 eV of the conduction edge, three of 13 from there to 0.7, and seven of nine at +1 within 0.6, but none of 13 deeper forms. With electrons kept at the defect, 39 levels moved by 0.05 eV (root mean square; 4% of that gap), and 81 formation energies by 0.06, but 20 others, in which more than five atoms move over 0.5 Å, by 0.18 (15%). At the same structures, 16 r²SCAN levels differed in VASP by 0.04 eV, and 40 formation energies by 0.07 (root mean squares; 3 and 5% of the gap). From each method's conduction edge, 29 levels lay on average 0.57 eV higher in r²SCAN than in the RPA with G₀W₀'s edge, and 0.40 higher in HSE06 (19 and 14% of G₀W₀'s gap). DD-PBE0's and HISS's differed from the RPA's by 2 and 5% of it (root mean squares), though their gaps are 17% wider. Those tests were made before starts that rearrange the film were added at −1. With about twice the starts, that form's energy then stayed within 0.05 eV at 11 of 16 sites, fell at two, by up to 0.7 eV (about half of r²SCAN's gap), and rose at three, by up to 0.5. In cells eight times as large, 20 forms with two electrons trapped beside one H were relaxed again too. Five of the nine whose filled level lay over r²SCAN's conduction edge or within 0.3 eV of it gave them to the band, but none of 11 deeper ones. With their electrons kept, their levels moved by 0.05 eV (root mean square; 3% of r²SCAN's gap). ", "lab_check": "We found no measured thermodynamic level or formation energy of this defect in an amorphous film, so those and their trends with composition are unchecked. In crystalline ZnO, r²SCAN makes H on an O site a shallow donor, as is observed. Five of hydrogen's harmonic wavenumbers in crystalline ZnO and In₂O₃ were 5.3% from measured ones in r²SCAN (root mean square, with the stretches' anharmonicity taken out), which just misses our bar of 5%. This defect's two were 8% low and 5% high. HSE06's gap of amorphous InGaZnO₄ is 21% under measured ones, and DD-PBE0's and HISS's are 8 to 9% over.", "cell": {"atoms": "In7 Ga21 Zn42 O84", "side_Å": 12.48, "film's_density_g/cm³": 5.44}, "site": "cell 8, site 103 (Ga2Zn), an O that was chosen at random, apart from its cell's others", "that_O_in_the_perfect_film": {"its_metals_(and_how_many_O_each_has)": "Ga at 1.82 Å (4 O), Ga at 1.83 Å (4 O), Zn at 1.98 Å (4 O)", "Bader_charge_e": -1.33, "electron's_potential_energy_over_the_mean_at_O_eV": -0.22, "atoms_within_3.5_Å_xyz": "O 0.00 0.00 0.00; Ga -0.63 0.08 -1.71; Ga -0.47 -1.51 0.93; Zn 1.24 1.07 1.11; O 0.84 0.68 -2.63; O -0.11 2.06 1.99; O 1.09 -2.32 1.38; O -1.23 -1.06 2.53; O -1.19 -1.55 -2.35; O -2.24 1.07 -1.85; O 1.95 2.43 -0.23; O -1.62 -2.69 0.19; Zn -1.93 2.13 1.30; Ga 2.17 1.72 -1.94; O 2.50 0.31 2.31"}, "cell's_gap_eV": {"r²SCAN": 1.4, "HSE06": 2.58, "DD-PBE0": 3.66, "HISS": 3.5, "HSE06, relaxed": 2.62}, "calculated_static_permittivity_in_the_correction": 11.7, "charges": [{"charge": "+1", "starting_structures": "28", "hydrogen_is": "H on metal", "hydrogen": [{"nearest_O_Å": 2.657, "its_metals": "Ga at 1.68 Å (3 O), Ga at 1.69 Å (3 O)", "Bader_charge_e": -0.46}], "from_the_chosen_site_Å": 0.36, "film's_change": {"furthest_move": "Zn by 0.62 Å", "move_over_0.5_Å": "1 Zn"}, "atoms_within_3.5_Å_xyz": "H 0.00 0.00 0.00; Ga -0.22 -1.35 0.98; Ga -0.36 0.15 -1.64; O 0.14 1.72 2.02; O 1.19 0.72 -2.42; O 1.41 -2.02 1.39; O -1.91 1.17 -1.77; O -0.85 -1.47 -2.29; O -1.27 -2.59 0.23; Zn 1.91 1.58 1.52; O -0.96 -0.98 2.58; Zn -1.66 2.28 1.36; O -3.01 1.00 1.19; O 2.31 2.58 -0.13", "H's_wavenumbers_cm⁻¹": [1681, 1059, 609], "formation_energy_eV": {"r²SCAN": 3.84, "HSE06": 4.01, "DD-PBE0": 4.5, "HISS": 4.63, "HSE06, relaxed": 4.02}, "of_which_the_images'_correction_in_r²SCAN_eV": 0.12, "a_lower_form_one_hop_away": {"hop": "from H on metal to a hydroxyl", "barrier_in_r²SCAN_eV": 1.22, "formation_energy_eV": {"r²SCAN": 2.88, "HSE06": 3.04, "DD-PBE0": 3.55, "HISS": 3.79, "HSE06, relaxed": 3.04}}, "to_add_for_a_free_energy_eV": {"for its O, against 0.2 bar of O₂": {"100 °C": -0.4}, "for its H, against 0.05 bar of H₂": {"100 °C": 0.32, "250 °C": 0.44}, "note": "Those two gases can't be in equilibrium together. In H₂, water sets a far lower potential for O, which wasn't calculated."}}, {"charge": "0", "starting_structures": "12, of which 5 gave electrons to the conduction band", "hydrogen_is": "H on metal", "hydrogen": [{"nearest_O_Å": 2.399, "its_metals": "Ga at 1.55 Å (3 O)", "Bader_charge_e": -0.4}], "trapped_electrons": {"of_the_highest_filled_level": "Zn with 3 O has 25% (and gains 0.34 e), Ga with 3 O has 18% (and gains 0.38 e)", "closest_of_those_metals": "Zn–Ga at 2.66 Å, against 3.24 in the perfect film"}, "from_the_chosen_site_Å": 0.73, "film's_change": {"furthest_move": "O by 1.52 Å", "move_over_0.5_Å": "1 O and 1 Ga", "bonds_broken": "1 Zn–O", "bonds_made": "1 Zn–O"}, "trapped_electrons'_Kohn–Sham_level_eV": {"r²SCAN": -0.62, "HSE06": -1.32, "DD-PBE0": -2.31, "HISS": -1.98, "HSE06, relaxed": -1.18}, "formation_energy_eV": {"r²SCAN": 4.65, "HSE06": 4.62, "DD-PBE0": 4.69, "HISS": 5.0, "HSE06, relaxed": 4.61}}, {"charge": "−1", "starting_structures": "60, of which 24 gave electrons to the conduction band, 5 went to another place or bonding and 2 trapped their charge elsewhere in the film", "hydrogen_is": "H on metal", "hydrogen": [{"nearest_O_Å": 2.426, "its_metals": "Ga at 1.54 Å (3 O), Zn at 2.20 Å (4 O)", "Bader_charge_e": -0.39}], "trapped_electrons": {"of_the_highest_filled_level": "Zn with 3 O has 23% (and gains 0.52 e), Ga with 3 O has 20% (and gains 0.65 e)", "closest_of_those_metals": "Zn–Ga at 2.38 Å, against 3.24 in the perfect film"}, "from_the_chosen_site_Å": 0.78, "film's_change": {"furthest_move": "O by 1.52 Å", "move_over_0.5_Å": "1 O and 1 Ga", "bonds_broken": "1 Zn–O", "bonds_made": "1 Zn–O"}, "atoms_within_3.5_Å_xyz": "H 0.00 0.00 0.00; Ga -0.12 -0.37 -1.49; Zn 1.78 0.41 1.23; O 1.80 -1.49 0.65; Zn -1.36 1.65 1.34; O 0.48 1.53 1.99; O -1.74 0.63 -1.89; O 1.39 0.18 -2.47; Ga 0.42 -2.59 1.31; O -0.54 -1.45 2.49; O -0.59 -1.97 -2.27; O -0.79 3.00 0.04; O -2.83 0.52 1.18; O 2.54 1.91 -0.12; O -0.98 -3.12 0.23; Zn -1.26 2.65 -1.78; Zn -3.30 0.73 -0.69", "H's_wavenumbers_cm⁻¹": [1980, 784, 519], "trapped_electrons'_Kohn–Sham_level_eV": {"r²SCAN": -0.27, "HSE06": -0.9, "DD-PBE0": -1.84, "HISS": -1.42, "HSE06, relaxed": -0.92}, "formation_energy_eV": {"r²SCAN": 4.61, "HSE06": 4.32, "DD-PBE0": 3.97, "HISS": 4.43, "HSE06, relaxed": 4.29}, "of_which_the_images'_correction_in_r²SCAN_eV": 0.12, "to_add_for_a_free_energy_eV": {"for its O, against 0.2 bar of O₂": {"100 °C": -0.4}, "for its H, against 0.05 bar of H₂": {"100 °C": 0.32}, "note": "Those two gases can't be in equilibrium together. In H₂, water sets a far lower potential for O, which wasn't calculated."}}], "level_(+1/−1)_from_the_conduction_edge_eV": {"r²SCAN": 0.39, "HSE06": 0.16, "DD-PBE0": -0.27, "HISS": -0.1, "HSE06, relaxed": 0.13}, "that_level_with_the_lower_forms_one_hop_away_eV": {"r²SCAN": 0.86, "HSE06": 0.64, "DD-PBE0": 0.21, "HISS": 0.32, "HSE06, relaxed": 0.63}, "stable_charge_at_the_conduction_edge,_before_any_hop": {"r²SCAN": "+1", "HSE06": "+1", "DD-PBE0": "−1", "HISS": "−1", "HSE06, relaxed": "+1"}, "those_methods_agree_on_it": false, "formation_energy_of_this_site's_vacancy_with_no_H,_before_any_settling_elsewhere,_by_charge_eV": {"+2": {"r²SCAN": 4.56, "HSE06": 5.03, "DD-PBE0": 6.04, "HISS": 6.31, "HSE06, relaxed": 5.05}, "0": {"r²SCAN": 3.76, "HSE06": 3.63, "DD-PBE0": 3.71, "HISS": 4.04, "HSE06, relaxed": 3.63}}, "energy_of_filling_it_from_H₂,_for_each_H,_with_electrons_at_the_conduction_edge_eV": {"from charge 0 to +1": {"r²SCAN": 0.08, "HSE06": 0.37, "DD-PBE0": 0.79, "HISS": 0.59, "HSE06, relaxed": 0.4}, "from charge +2 to +1": {"r²SCAN": -0.73, "HSE06": -1.03, "DD-PBE0": -1.54, "HISS": -1.68, "HSE06, relaxed": -1.03}}, "notes": ["At charge −1, in r²SCAN, the highest filled level lies over the conduction edge or within 0.3 eV of it, so in a larger cell the band may take its electrons.", "In DD-PBE0 and HISS, the other charge is the stable one after that hop."], "note_on_the_runs": "A run of rough relaxations has up to four, with the time of all and the steps of the longest.", "run_times": ["rough r²SCAN relaxations of a search, in our DFT code, 12 runs (154 atoms): 35 to 441 s each on 8 vCPUs (AMD EPYC, Intel Xeon).", "relaxations with a learned potential, and not DFT, 2 runs (154 atoms): 5 s each on one shared H100.", "rough r²SCAN relaxations of a search, in our DFT code, 28 runs (154 atoms): 108 to 1,768 s each on 4 vCPUs (AMD EPYC, Intel Xeon).", "r²SCAN relaxation and single point, in our DFT code, 3 runs (154 atoms): 171 to 319 s each on 8 vCPUs (AMD EPYC).", "single points in HSE06, DD-PBE0, HISS, with the search for lower states, in our DFT code, 3 runs (154 atoms): 723 to 13,274 s each on 16 vCPUs (AMD EPYC, Intel Xeon).", "HSE06 relaxation and single point, in our DFT code, 3 runs (154 atoms): 425 to 1,632 s each on 16 vCPUs (AMD EPYC, Intel Xeon).", "r²SCAN force constants by finite differences, in our DFT code, 3 runs (154 atoms): 141 to 238 s each on 8 vCPUs (AMD EPYC, Intel Xeon).", "the molecule O₂ in each method, in our DFT code (2 atoms): 270 s on 8 vCPUs (AMD EPYC).", "the molecule H₂ in each method, in our DFT code (2 atoms): 46 s on one H200.", "r²SCAN relaxation and single point, in our DFT code (154 atoms): 11 s on one H200.", "single points in HSE06, DD-PBE0, HISS, with the search for lower states, in our DFT code (154 atoms): 34 s on one H200.", "HSE06 relaxation and single point, in our DFT code (154 atoms): 21 s on one H200.", "single points in r²SCAN, HSE06, DD-PBE0, HISS, with the search for lower states, in our DFT code (154 atoms): 93 s on one H200.", "single points in HSE06, with the search for lower states, in our DFT code (154 atoms): 31 s on one H200."]}